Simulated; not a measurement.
{"formula": "CuGa2Se3Br", "space_group": "Cm", "property": "orbital make-up of the electronic states", "method": {"name": "r²SCAN+rVV10, with Löwdin's projections of the states", "program": "our DFT code", "known_error": "In our tests on 61 crystals, our DFT code and VASP agreed within 0.05 eV on a centre and 1 point on a share nine times in ten, but another choice of orbitals often changes a share by 10 to 60% of itself, and typically moves a centre by 0.1 eV, or by 0.3 for an early metal's d and 0.7 for a metal's p."}, "notes": ["Our DFT code projects the states on free atoms' orbitals, made orthogonal by Löwdin's method, and our own script averages over energy, so counts and shares are approximate.", "A shell's centre is the mean energy of the middle 80% of its filled states, over all its element's atoms, and its marks are the means around their 10% and 90% points. Its count includes its share of the bonds, so a formally empty shell has one too.", "The shares of the highest filled and the lowest empty state are means over any states that are degenerate with them. Those within 0.3 eV can differ, since a flatter band nearby can outweigh that state.", "The rest of the states lies in shells that aren't named, such as most elements' outer s, or in no orbital, as between the atoms. Most metals' empty p shells aren't projected on, so their neighbours' counts and shares take in part of that weight.", "These states are calculated without spin–orbit coupling, which would split Br 4p and Se 4p.", "The remaining notes are on the crystal's structure and ground state.", "r²SCAN binds monovalent Cu in halides too weakly against divalent Cu and the metal, by 0.3 to 0.5 eV for each Cu atom in our tests against measurement. So it makes the real CuCl, CuBr and CuI unstable, and halides with less Cu too stable.", "r²SCAN+rVV10 puts Cu's and Ag's filled d levels too high, so such a compound's gap is typically 0.6 to 1.1 eV too narrow, and can close."], "values": {"filled_shells": {"Cu 3d": {"electrons_per_atom": 9.8, "centre_eV": -1.76, "lower_mark_eV": -3.6, "upper_mark_eV": -0.8}, "Ga 4s": {"electrons_per_atom": 1.0, "centre_eV": -8.17, "lower_mark_eV": -14.6, "upper_mark_eV": -4.8}, "Ga 4p": {"electrons_per_atom": 1.7, "centre_eV": null, "lower_mark_eV": null, "upper_mark_eV": -2.6}, "Se 4p": {"electrons_per_atom": 4.5, "centre_eV": -3.76, "lower_mark_eV": -6.7, "upper_mark_eV": -1.4}, "Br 4p": {"electrons_per_atom": 5.3, "centre_eV": -3.92, "lower_mark_eV": -6.0, "upper_mark_eV": -2.0}}, "shares_within_0.3_eV_of_the_valence_band_top_percent": {"Cu 3d": 49, "Se 4p": 45, "Ga 4p": 2, "Br 4p": 2, "the rest": 2}, "shares_within_0.3_eV_of_the_conduction_band_bottom_percent": {"Ga 4s": 36, "Se 4p": 29, "Ga 4p": 4, "Br 4p": 4, "Cu 3d": 2, "the rest": 24}, "shares_of_the_highest_filled_state_percent": {"Se 4p": 50, "Cu 3d": 46, "Br 4p": 2, "Ga 4p": 1, "the rest": 1}, "shares_of_the_lowest_empty_state_percent": {"Ga 4s": 37, "Se 4p": 26, "Br 4p": 3, "Cu 3d": 3, "Ga 4p": 2, "the rest": 29}}, "structure": {"cell": {"a": 12.858, "b": 3.858, "c": 6.876, "beta": 99.02}, "sites": [["Cu", "2a", 0, 0, 0], ["Ga", "2a", 0.2553, 0, 0.7363], ["Ga", "2a", 0.5007, 0, 0.4901], ["Se", "2a", 0.4439, 0, 0.8102], ["Se", "2a", 0.6943, 0, 0.5326], ["Se", "2a", 0.9355, 0, 0.3022], ["Br", "2a", 0.196, 0, 0.0443]], "relaxed_in": "r²SCAN+rVV10", "starting_structure": "a calculated one, made by putting other elements into a structure from the Materials Project or the Crystallography Open Database and relaxing it with the learned potential PET-OMat"}, "ground_state": {"method": "r²SCAN+rVV10", "program": "our DFT code", "energy_above_hull_meV_per_atom": 25, "magnetic_order": "none"}, "notes_on_the_results": {"notes": ["Part of Ga 4p lies far down, among the s bands, which pull its lower mark down to −14.6 eV, and can pull its centre too, which comes out at −6.70 eV, so neither is given as a value.", "Energies are from the valence-band top, and states are counted down to −12 eV, or −17 for Ga 4s, Ga 4p, Se 4p and Br 4p. A shell may have gaps between its marks, so its centre is a mean and needn't be a level. Weight in a distant band can pull a mark far out, and the centre too."]}, "run_times": {"this_property": ["Our DFT code, r²SCAN+rVV10 single point with density of states (7 atoms, 320 k-points, 1,800-point k-mesh for the density of states): 26 s on 16 vCPUs (AMD EPYC)."]}}